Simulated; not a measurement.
{"formula": "C4H12I5N", "space_group": "C2/c", "property": "Bader charges", "method": {"name": "r²SCAN+rVV10, with Bader's analysis of the density", "program": "our DFT code", "known_error": "In our tests on over 100 crystals, our DFT code's and VASP's mean charges of an element differed by 0.01 e in the median, and by about 0.3 e at most, in perchlorates, where our DFT code's match a calculation with all the electrons."}, "notes": ["Sites are numbered by element in the order of the structure's list, and are given only where an element's atoms differ by 0.05 e or more.", "A Bader charge is not an oxidation state: in a salt it's usually smaller, and in an alloy it also counts how the atoms share the space.", "Our own script averages the atoms' charges, and gives any maximum of the density on a bond between two like atoms of a non-metal or metalloid to those atoms.", "The values leave out spin–orbit coupling.", "The remaining notes are on the crystal's structure and ground state.", "With spin–orbit coupling a gap in r²SCAN+rVV10 is usually too narrow, so it needn't be nearer the real one than the gap without."], "caution": "The crystal's structure or ground state is in some doubt; see the notes after the results.", "structure": {"cell": {"a": 13.267, "b": 13.343, "c": 8.574, "beta": 106.82}, "sites": [["C", "8f", 0, 0.1106, 0.1082], ["C", "8f", 0.0959, 0.2402, 0.2919], ["H", "8f", 0.07, 0.0636, 0.42], ["H", "8f", -0.0009, 0.1585, 0.0052], ["H", "8f", 0.0942, 0.2858, 0.186], ["H", "8f", 0.071, 0.0648, 0.1419], ["H", "8f", 0.0948, 0.2878, 0.3946], ["H", "8f", 0.1652, 0.1921, 0.3225], ["N", "4e", 0, 0.1754, 0.25], ["I", "4e", 0, 0.6765, 0.25], ["I", "8f", 0.1606, 0.4775, 0.692], ["I", "8f", 0.191, 0.1259, 0.8297]], "relaxed_in": "r²SCAN+rVV10", "starting_structure": "a measured one from the Crystallography Open Database"}, "values": {"mean_charges_e": {"C": 0.23, "H": 0.08, "N": -1.06, "I": -0.16}, "charges_of_unlike_sites_e": {"I1": -0.25, "I2": -0.04, "I3": -0.23}, "mean_basin_volumes_Å3": {"C": 9.3, "H": 6.5, "N": 7.3, "I": 47.3}}, "ground_state": {"method": "r²SCAN+rVV10", "program": "our DFT code", "energy_above_hull_meV_per_atom": 72, "magnetic_order": "none"}, "notes_on_the_results": {"notes": ["The remaining notes are on the crystal's structure and ground state.", "The crystal's relaxation moved far from the starting structure.", "In our tests on crystals of molecules, so narrow a gap in r²SCAN+rVV10 was typically 25 to 40% narrower than HSE06's, which may itself be too narrow."]}, "run_times": {"this_property": ["Our DFT code, r²SCAN+rVV10 single point with Bader charges (44 atoms, 60 k-points): 25 s on 16 vCPUs (Intel Xeon)."]}}